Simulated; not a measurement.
{"formula": "Mg3Rh2PdIn3", "space_group": "P-62m", "property": "Bader charges", "method": {"name": "r²SCAN, with Bader's analysis of the density", "program": "our DFT code", "known_error": "In our tests on over 100 crystals, our DFT code's and VASP's mean charges of an element differed by 0.01 e in the median, and by about 0.3 e at most, in perchlorates, where our DFT code's match a calculation with all the electrons."}, "notes": ["A Bader charge is not an oxidation state: in a salt it's usually smaller, and in an alloy it also counts how the atoms share the space.", "Our own script averages the atoms' charges, and gives any maximum of the density on a bond between two like atoms of a non-metal or metalloid to those atoms.", "Electrons between the atoms, as in an electride, count as an atom's unless the density has a maximum there."], "structure": {"cell": {"a": 7.597, "c": 3.183}, "sites": [["Mg", "3f", 0.2798, 0, 0], ["Rh", "2c", "1/3", "2/3", 0], ["Pd", "1b", 0, 0, 0.5], ["In", "3g", 0.6162, 0, 0.5]], "relaxed_in": "r²SCAN", "starting_structure": "a calculated one from the Alexandria database"}, "values": {"mean_charges_e": {"Mg": 1.56, "Rh": -1.3, "Pd": -1.99, "In": -0.03}, "mean_basin_volumes_Å3": {"Mg": 6.0, "Rh": 23.9, "Pd": 28.3, "In": 21.8}}, "ground_state": {"method": "r²SCAN", "program": "our DFT code", "energy_above_hull_meV_per_atom": 65, "magnetic_order": "none"}, "run_times": {"this_property": ["Our DFT code, r²SCAN single point with Bader charges (9 atoms, 784 k-points): 31 s on 4 vCPUs (AMD EPYC)."]}}